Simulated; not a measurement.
{"formula": "Ba3Fe3TaSi2O14", "space_group": "P321", "property": "surface energy and band edges", "of": {"face": "(1 1 -2 0)", "terminations": ["Fe, with 2 Ba at 0.31 Å beneath it as cut", "2 O, with 2 Fe at 0.34 Å beneath it as cut"]}, "method": {"name": "r²SCAN+U (U = 2.5 eV on Fe) on a slab", "program": "dft"}, "notes": ["The cut breaks 10.3 Ba–O (2.68 to 3.03 Å) and 5.1 Fe–O (1.91 Å) bonds per nm², for the two new faces together.", "The slab's two sides differ, so its energy and stress are their means, and any pair of numbers is in the order of the terminations.", "With a U, the d or f electrons at a face may have several states, and no other was sought.", "The slab is bare and stoichiometric. A learned potential (PET-OMat) chose its cut.", "The values leave out spin–orbit coupling.", "The remaining notes are on the crystal's structure and ground state.", "In our tests on oxides, the gap in r²SCAN with a U missed measured ones by 0.5 eV on average, and was about as often too wide as too narrow.", "r²SCAN+U can choose the wrong magnetic order, or give one to a crystal that really has none."], "caution": "Some of these results are doubtful; see the notes after them.", "structure": {"cell": {"a": 8.58, "c": 5.248}, "sites": [["Ba", "3e", 0.4321, 0, 0], ["Fe", "3f", 0.7477, 0, 0.5], ["Ta", "1a", 0, 0, 0], ["Si", "2d", "1/3", "2/3", 0.5231], ["O", "2d", "1/3", "2/3", 0.2187], ["O", "6g", 0.101, 0.2158, 0.2233], ["O", "6g", 0.177, 0.7017, 0.6473]], "relaxed_in": "r²SCAN+U (U = 2.5 eV on Fe)", "starting_structure": "a calculated one from the Materials Project", "slab": {"atoms": 115, "thickness_A": 21.5, "surface_cell": {"a": 5.25, "b": 14.86, "gamma": 90.0}}}, "values": {"mean_surface_energy_J_per_m2": null, "ionisation_energy_eV": null, "electron_affinity_eV": null}, "ground_state": {"method": "r²SCAN+U", "program": "dft", "energy_above_hull_meV_per_atom": 0, "magnetic_order": "ferrimagnetic", "kind_of_order_is_decided_in_this_method": false}, "notes_on_the_results": {"notes": ["As cut, the slab has an electric field inside, from a polar cut or from charge that passes between its sides, and it wasn't relaxed. Another termination of this face needn't have one. Such a field tilts a slab's levels, and makes its energy depend on its thickness. So its figures are unreliable, and none is given as a value.", "The remaining notes are on the crystal's structure and ground state.", "The magnetic order is undecided, since most of the net moment is that of Fe spins, alone or in chains or layers, on which the other spins' couplings largely cancel, and no order was obtained that differs only in that these alternate.", "A non-collinear magnetic order, of which none was calculated, is likely to be lower."], "on_the_method": {"known_error": "None applies, since it gives no value."}}, "run_times": {"this_property": ["The learned potential PET-OMat, first guess at the structure, which DFT may not use (23 atoms): 9 s on 4 vCPUs (Intel Xeon).", "The learned potential PET-OMat, screening and relaxations of candidate slabs, 4 runs: from 80 s (at most 96 atoms, 1 face) to 6.1 min (at most 96 atoms, 9 faces) on 16 vCPUs (Intel Xeon), summing to 13 min.", "r²SCAN+U relaxation in a fixed cell, 5 runs (spin-polarised, cell with vacuum): from 71 s (46 atoms, 8 k-points, 7 steps) to 20 min (69 atoms, 8 k-points, 30 steps) on 16 vCPUs (AMD EPYC), summing to 42 min.", "r²SCAN+U single point, 16 runs (spin-polarised): from 16 s (23 atoms, 48 k-points) to 10 min (115 atoms, 8 k-points, cell with vacuum) on 16 vCPUs, summing to 57 min.", "r²SCAN+U single point, 2 runs (115 atoms, spin-polarised, cell with vacuum): 16 min (42 k-points) and 53 min (44 k-points) on 32 vCPUs (AMD EPYC).", "r²SCAN+U single point with band energies, 3 runs (spin-polarised): from 17 s (23 atoms, 36 k-points, bands at 1 k-point) to 14 min (115 atoms, 12 k-points, bands at 22 k-points, cell with vacuum) on 16 vCPUs (AMD EPYC), summing to 18 min.", "HSE06 single point with band energies (23 atoms, 36 k-points, bands at 2 k-points, spin-polarised): 1.9 min on 16 vCPUs (AMD EPYC).", "HSE06 single point, unfinished (69 atoms, 8 k-points, spin-polarised, cell with vacuum): 5.0 h on 32 vCPUs (AMD EPYC).", "Together these used 232 vCPU-hours.", "These runs were for 4 cuts of its faces together."]}}